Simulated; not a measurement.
{"formula": "C6H8N10", "space_group": "P2_1/c", "property": "effective masses", "method": {"name": "r²SCAN+rVV10 without spin–orbit coupling or phonons, as the bare bands' conductivity masses, averaged over each edge's carriers at 300 K", "program": "The DFT code and BoltzTraP2 26.3.1"}, "notes": ["A carrier's mass is the harmonic mean over directions.", "The distance to the next band is the least at one k-point, among the states within 0.1 eV of the edge.", "Coordinates of k are in the reciprocal axes of the conventional cell.", "The remaining notes are on the crystal's structure and ground state.", "In a crystal of molecules, the gap in r²SCAN+rVV10 was typically 35 to 45% narrower than by G₀W₀ in our tests."], "values": {"electron_mass_mₑ": 3.8, "electron_masses_by_direction_mₑ": {"along b": 3.0, "at 10° from the normal to the bc plane": 3.0, "at 10° from c": 8.8}, "electron_density_of_states_mass_mₑ": 3.5, "effective_density_of_conduction_states_at_300_K_per_cm3": 1.6e+20, "conduction_bottom_at": "zone-boundary point k = (0.5, 0, 0)", "distance_to_the_next_conduction_band_eV": 0.0, "hole_mass_mₑ": 5.3, "hole_masses_by_direction_mₑ": {"along c": 2.9, "along b": 6.1, "normal to the bc plane": 16}, "hole_density_of_states_mass_mₑ": 8.3, "effective_density_of_valence_states_at_300_K_per_cm3": 6e+20, "valence_top_at": "zone-boundary point k = (0, 0.5, 0)", "distance_to_the_next_valence_band_eV": 0.0}, "structure": {"cell": {"a": 5.88, "b": 7.877, "c": 10.015, "beta": 103.52}, "sites": [["C", "4e", 0.0903, 0.0689, 0.0152], ["C", "4e", 0.2089, 0.1697, 0.4727], ["C", "4e", 0.4224, 0.1736, 0.1487], ["H", "4e", 0.0572, 0.0267, 0.3098], ["H", "4e", 0.3165, 0.5543, 0.9091], ["H", "4e", 0.2901, 0.7469, 0.7039], ["H", "4e", 0.3884, 0.546, 0.1899], ["N", "4e", 0.0487, 0.2058, 0.936], ["N", "4e", 0.1772, 0.0261, 0.4], ["N", "4e", 0.273, 0.0409, 0.1186], ["N", "4e", 0.3948, 0.1781, 0.5804], ["N", "4e", 0.3919, 0.6534, 0.2465]], "relaxed_in": "r²SCAN+rVV10", "starting_structure": "a measured one from the Crystallography Open Database"}, "ground_state": {"method": "r²SCAN+rVV10", "program": "dft", "energy_above_hull_meV_per_atom": 41, "magnetic_order": "none"}, "notes_on_the_results": {"notes": ["Two bands meet at the valence top, to within 5 meV.", "The remaining notes are on the crystal's structure and ground state.", "Its volume ends 5% smaller than in the measured structure from which it began. The calculation leaves out thermal and zero-point expansion."], "on_the_method": {"known_error": "We have no test on crystals of molecules or on bands as narrow as its electrons' and holes', whose masses depend strongly on the functional, and whose real carriers often hop as small polarons."}}, "run_times": {"this_property": ["r²SCAN+rVV10 single point with band energies, 5 runs (48 atoms, 24 k-points): from 14 s (bands at 44 k-points) to 31 s (bands at 320 k-points) on 16 vCPUs, summing to 2.1 min.", "BoltzTraP2, band interpolation and Boltzmann transport (48 atoms, 8 bands, 502 irreducible k-points): 4 s on 4 vCPUs (AMD EPYC).", "Together these used 34 vCPU-minutes."]}}